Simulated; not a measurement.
{"formula": "Y7Co2Te2", "space_group": "Imm2", "property": "relaxed structure and formation energy", "method": {"name": "r²SCAN", "program": "dft", "known_error": "On magnetic metals in our tests, it missed measured formation enthalpies by 0.08 eV per atom and volumes by 2% on average. Its competing phases and elements may have used any of our builds. Put on one zero, their energies agreed within 0.13 meV per atom in nine of ten, but about one magnetic run in fifty ended in another state."}, "notes": ["A learned potential took the relaxation's first steps, and DFT finished it. No distortion of lower symmetry was looked for, except any that an order of spins or orbitals brings, so the crystal may be unstable against one.", "The values with spin–orbit coupling rest on a further run, with no atom moved and the spins started along c. All the others leave it out.", "The hull is built from a list of measured and predicted phases of these elements, in the same method. Most of those were relaxed by a learned potential and then loosely by DFT, which in a few left the potential's cell as it was.", "In our tests the cohesive energies of 22 transition metals missed by 0.4 eV per atom on average, and a compound carries its elements' errors in proportion.", "The states at the Fermi level are averaged over about 0.1 eV.", "A label such as Y1 counts that element's sites, in the structure's order.", "The formation energy is relative to hcp Y (ferromagnetic in r²SCAN, unlike the real metal; the moments lower that metal by about 40 meV per Y atom), ferromagnetic fcc Co (lower in r²SCAN than its usual form) and trigonal Te.", "Our list of phases has no other structure of this formula, so none was compared.", "r²SCAN can give a metal moments that are too large, or that the real one lacks, and can choose the wrong order."], "values": {"formation_energy_eV_per_atom": -0.624, "energy_above_hull_meV_per_atom": 14, "cohesive_energy_eV_per_atom": 4.52, "band_gap_eV": 0.0, "states_at_fermi_level_per_eV_per_atom": 0.49, "unenhanced_sommerfeld_coefficient_mJ_per_K2_per_mol_of_atoms": 1.15, "density_g_per_cm3": 5.6, "volume_Å3_per_atom": 26.86, "magnetic_order": "antiferromagnetic", "kind_of_order_is_decided_in_this_method": true, "net_moment_μB_per_formula_unit": 0.0, "formation_energy_with_spin_orbit_eV_per_atom": -0.621, "band_gap_with_spin_orbit_eV": 0.0, "states_at_fermi_level_with_spin_orbit_per_eV_per_atom": 0.49, "dimensions_of_bonding": 3, "is_polar": true, "nearest_neighbours_Å": {"Y–Co": 2.82, "Y–Te": 3.14}, "neighbours": {"Y1": "3 Te (2 at 3.14 and 1 at 3.23 Å) and 10 Y (8 at 3.74 and 2 at 3.86 Å)", "Y2": "2 Co at 2.82 Å (86° apart), 3 Te (1 at 3.16 and 2 at 3.20 Å) and 3 Y (1 at 3.51 and 2 at 3.58 Å)", "Y3": "3 Co (2 at 2.87 and 1 at 3.08 Å), 1 Te at 3.27 Å and 8 Y at 3.46 to 3.74 Å", "Y4": "2 Co at 2.85 Å (85° apart), 2 Te at 3.16 Å and 5 Y (1 at 3.46, 2 at 3.58 and 2 at 3.74 Å)", "Co": "7 Y at 2.82 to 3.08 Å", "Te1": "7 Y (6 at 3.16 and 1 at 3.23 Å)", "Te2": "8 Y (2 at 3.14, 4 at 3.20 and 2 at 3.27 Å)"}, "shortest_distances_of_other_pairs_Å": {"Co–Co": 3.86}, "lowest_mixture_of_other_formulas": [{"formula": "Y5Co2Te2", "space_group": "Cmcm", "share_of_atoms": 0.818, "formation_energy_eV_per_atom": -0.779, "structure_is_from": "the Materials Project"}, {"formula": "Y", "share_of_atoms": 0.182}], "energy_above_that_mixture_meV_per_atom": 14}, "structure": {"cell": {"a": 3.856, "b": 15.886, "c": 9.646}, "sites": [["Y", "2a", 0, 0, 0], ["Y", "4d", 0, 0.1289, 0.4162], ["Y", "4d", 0, 0.312, 0.6194], ["Y", "4d", 0, 0.3551, 0.2683], ["Co", "4d", 0, 0.2415, 0.9168], ["Te", "2a", 0, 0, 0.6654], ["Te", "2b", 0, 0.5, 0.7573]], "relaxed_in": "r²SCAN", "before_relaxation": {"source": "a calculated one, made by putting other elements into a structure from the Materials Project or the Crystallography Open Database and relaxing it with the learned potential PET-OMat", "space_group": "Imm2", "cell": {"a": 3.849, "b": 15.767, "c": 9.503}, "sites": [["Y", "2a", 0, 0, 0], ["Y", "4d", 0, 0.1331, 0.4174], ["Y", "4d", 0, 0.315, 0.6197], ["Y", "4d", 0, 0.3524, 0.2679], ["Co", "4d", 0, 0.2391, 0.9234], ["Te", "2a", 0, 0, 0.664], ["Te", "2b", 0, 0.5, 0.7633]]}}, "notes_on_the_results": {"notes": ["Through its 1 to 3 Te, each Y shares a face with 0 to 1 Y, edges with 0 to 2 Y, and corners with 7 to 16 Y (Y–Te–Y 67 to 143°). That count leaves out Co.", "The relaxed crystal is itself among the listed phases, one from OQMD."]}, "run_times": {"relaxation_and_ground_state": ["The learned potential PET-OMat, first guess at the structure, which DFT may not use (11 atoms): 11 s on 4 vCPUs (AMD EPYC).", "r²SCAN single point, 4 runs (11 atoms): from 20 s (135 k-points, light settings) to 75 s (40 k-points, spin-polarised) on 4 vCPUs (AMD EPYC), summing to 3.7 min.", "r²SCAN single point, 11 runs (spin-polarised): from 25 s (11 atoms, 135 k-points, light settings) to 2.3 min (22 atoms, 80 k-points, light settings) on 16 vCPUs (AMD EPYC), summing to 14 min.", "r²SCAN relaxation, 2 runs (11 atoms, 144 k-points, spin-polarised): 61 s (6 steps) and 70 s (5 steps) on 16 vCPUs (AMD EPYC).", "r²SCAN single point with band energies (11 atoms, 320 k-points, bands at 256 k-points, spin-polarised): 2.5 min on 16 vCPUs (AMD EPYC).", "r²SCAN single point with density of states (11 atoms, 81 k-points, 648-point k-mesh for the density of states, spin-polarised): 55 s on 16 vCPUs (AMD EPYC).", "r²SCAN+SOC single point with density of states (11 atoms, 81 k-points, 648-point k-mesh for the density of states): 2.2 min on 16 vCPUs (AMD EPYC).", "Together these used 6.0 vCPU-hours."]}}